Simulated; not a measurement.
{"title": "Infrared bands before and after a step. AsH₃(g) → AsH₂* + H*, at the two atoms of one dimer (bare Ge and bare Ge) on otherwise H-covered Si(001)-2×1", "sort": "dissociative adsorption", "process": "epitaxy on Si from the vapour, or its doping, pretreatment or contamination", "equation": "AsH₃(g) → AsH₂* + H*", "surface": "H-covered Si(001)-2×1: rows of dimers, eight to a cell. Each dangling bond bears H, except at the reacting site. The site is the two atoms of one dimer (Ge and Ge), which are bare. What it costs to uncover a site isn't counted. In the equation, * marks a group on the surface.", "molecules": ["arsine"], "series": [{"series": "dissociative adsorption, as the site's atoms change (reaction: AsH₃(g) → AsH₂* + H*; crystal: Si; face: (001)-2×1; cover of the other sites: H; site: the two atoms of one dimer)", "what_changes": "the site's atoms", "here": "at the two atoms of one dimer (bare Ge and bare Ge)"}, {"series": "dissociative adsorption, as the reaction changes (crystal: Si; face: (001)-2×1; cover of the other sites: H; at the two atoms of one dimer (bare Ge and bare Ge))", "what_changes": "the reaction", "here": "AsH₃(g) → AsH₂* + H*"}, {"series": "dissociative adsorption, as the cover of the other sites changes (reaction: AsH₃(g) → AsH₂* + H*; crystal: Si; face: (001)-2×1; at the two atoms of one dimer (bare Ge and bare Ge))", "what_changes": "the cover of the other sites", "here": "H"}, {"series": "dissociative adsorption, as the face changes (reaction: AsH₃(g) → AsH₂* + H*; crystal: Si; cover of the other sites: H; site's atoms: Ge and Ge)", "what_changes": "the face", "here": "(001)-2×1, at the two atoms of one dimer (bare Ge and bare Ge)"}], "method": {"structures": "The slab has 7 atomic layers, and was built at the bulk's r²SCAN+rVV10 lattice constants. Its lowest two layers are held, as is the underside's ending of H. The top's reconstruction and cover were chosen, and weren't tested against others. A learned potential (or in a few steps a rule) proposed the step's product, and r²SCAN+rVV10 in our DFT code relaxed it and the surface before the step. Lower forms may exist. The periodic cell is 15.37 by 15.37 Å at 90°, with about 10 Å of vacuum along z. For this record each method relaxed all but the 64 held atoms again, in that same cell, by our quasi-Newton optimiser on VASP's forces, to 0.015 eV/Å unless a doubt says otherwise.", "dft": "Plane-wave PAW DFT in VASP 6.6.1, with a cutoff of 520 eV, the single k-point (0.25, 0.25), Gaussian smearing of 0.02 eV, a dipole correction, and no spin unless a note says so. A value is r²SCAN+rVV10's unless it names another method.", "vibrations": "Each method's force constants are from central differences of its forces, at ±0.03 Å, or ±0.015 Å for an H on C, N, O, F or another H. Only the atoms whose positions are listed move: the added and the reacting groups, some other groups whose bond to H the step stretches, shortens or turns, and some of the atoms that hold them. The others are held in place, and atoms that a translation of the slab relates share their constants.", "bands": "A band gathers nearby modes with one assignment, and gives their summed intensity and their mean wavenumber, weighted by the intensities of r²SCAN+rVV10's modes. Another method's modes, and those with every moving H replaced by D, are matched by overlap, and left out where that is poor. Modes under 300 cm⁻¹ aren't given, nor the slab's own, nor most that are dark because like groups move out of phase. A band's coupling is the kinetic energy that the held neighbours would have as free masses, as a share of its own. It's stated from 4%, where the band is less sure, and the band is left out from 8%, or from 30% for a ligand's own motion. Some that are given still lie among the slab's own phonons, and would mix with them.", "assignments": "Our code makes the assignments, by each bond's share of the potential energy and the bends' kinetic energies. Shares are rough for bends, and for bonds in a ring or a bridge, so a name with a share under half is unsure too. “On” lists a group's bonded neighbours, and a dash says nothing of a bond's order. Symmetric and antisymmetric compare a bridge's bonds to like atoms, and otherwise the like bonds of the atom that is named first. A force constant is the Cartesian one between the bond's two atoms, along the bond, and not a valence one.", "intensities": "An intensity is the usual double-harmonic one, per mole of cells, for only the named directions of the field. The normal one is from the slope of the whole cell's dipole, so it includes the slab's screening, and is that for a field in the vacuum. That slope is found from the forces in fields of ±0.1 V/Å. The in-plane one sums both directions, from PBEsol's Born charges by perturbation theory, with no dipole correction. These are rough on so few k-points, and what their sum misses zero by is taken off the slab's own heavy atoms. ", "anharmonicity": "“With anharmonicity” is an estimate for stretches of H, which takes each bond as a Morse oscillator whose exponent is from DFT's forces at ±0.06 Å, with one exponent for all of a carbon's H. It's rough for hydrogen-bonded groups."}, "known_errors": ["Against 31 measured bands of groups on semiconductors, r²SCAN+rVV10's wavenumbers (with anharmonicity for stretches of H, and otherwise harmonic) are a median 0.6% off, or 12 cm⁻¹, with 12 too high. 30 are within 6%, and the worst is 7% off. Of 23 differences of 20 cm⁻¹ or more between like bands, 23 have the right sign, and their median error is 30%. That passed our marks, which were a median of 2.5%, nine in ten within 6%, four signs in five, and differences to 50%.", "Intensities weren't checked on surfaces. In 21 measured bands of 8 small gases, r²SCAN+rVV10's are a median 18% off, and lie between 0.7 and 1.6 times the measured ones, which are themselves unsure by 10 to 20%.", "On 10 structures, letting one more shell of atoms move moved the bands above 1200 cm⁻¹ by a median of under 0.1% (at most 0.9%), and moved or split the lower ones by a median 0.7% (at most 7.4%). The former's intensities of over 10 km/mol changed by a median of under 1% (at most 87%).", "On 10 structures, a cutoff of 800 eV with finer grids (or on a metal a finer k-mesh and semicore shells) moved the bands above 1200 cm⁻¹ by a median 0.4% (at most 0.9%), and moved or split the lower ones by a median 0.2% (at most 2.1%). The former's intensities of over 10 km/mol changed by a median 3% (at most 25%).", "Wavenumbers are unscaled, and are for this one structure at rest, with its periodic images moving in phase. Overtones, Fermi resonances, line widths, temperature, other conformers and sites, and coupling to groups that are held are all left out."], "after_the_step": {"moving_atoms": "Ge₂AsH₃", "modes_given": "8 of 18", "bands": [{"assignment": "antisymmetric As–H stretch of AsH₂ on Ge", "at": "As159", "modes": 1, "harmonic_per_cm": {"r²SCAN+rVV10": 2166, "rev-vdW-DF2": 2081, "PBEsol": 2100}, "with_anharmonicity_per_cm": 2089, "harmonic_with_D_per_cm": 1543, "normal_intensity_km_per_mol": {"r²SCAN+rVV10": 5.0, "rev-vdW-DF2": 4.5, "PBEsol": 3.0}, "in_plane_intensity_km_per_mol": {"PBEsol": 47}, "bond_Å": {"r²SCAN+rVV10": 1.523, "rev-vdW-DF2": 1.538, "PBEsol": 1.534}, "force_constant_eV_per_Å2": 16.7}, {"assignment": "symmetric As–H stretch of AsH₂ on Ge", "at": "As159", "modes": 1, "harmonic_per_cm": {"r²SCAN+rVV10": 2151, "rev-vdW-DF2": 2065, "PBEsol": 2080}, "with_anharmonicity_per_cm": 2073, "harmonic_with_D_per_cm": 1531, "normal_intensity_km_per_mol": {"r²SCAN+rVV10": 0.0, "rev-vdW-DF2": 0.0, "PBEsol": 0.1}, "in_plane_intensity_km_per_mol": {"PBEsol": 49}, "bond_Å": {"r²SCAN+rVV10": 1.523, "rev-vdW-DF2": 1.538, "PBEsol": 1.535}, "force_constant_eV_per_Å2": 16.7}, {"assignment": "Ge–H stretch of GeH on Ge and two Si", "at": "Ge12", "modes": 1, "harmonic_per_cm": {"r²SCAN+rVV10": 2062, "rev-vdW-DF2": 1974, "PBEsol": 2007}, "with_anharmonicity_per_cm": 1981, "harmonic_with_D_per_cm": 1468, "normal_intensity_km_per_mol": {"r²SCAN+rVV10": 22, "rev-vdW-DF2": 21, "PBEsol": 17}, "in_plane_intensity_km_per_mol": {"PBEsol": 35}, "bond_Å": {"r²SCAN+rVV10": 1.54, "rev-vdW-DF2": 1.554, "PBEsol": 1.547}, "force_constant_eV_per_Å2": 15.0}, {"assignment": "scissor of AsH₂ on Ge", "at": "As159", "modes": 1, "harmonic_per_cm": {"r²SCAN+rVV10": 975, "rev-vdW-DF2": 944, "PBEsol": 934}, "harmonic_with_D_per_cm": 694, "normal_intensity_km_per_mol": {"r²SCAN+rVV10": 0.5, "rev-vdW-DF2": 0.3, "PBEsol": 0.2}, "in_plane_intensity_km_per_mol": {"PBEsol": 22}}, {"assignment": "rock of AsH₂ on Ge", "at": "As159", "modes": 1, "harmonic_per_cm": {"r²SCAN+rVV10": 621, "rev-vdW-DF2": 591, "PBEsol": 591}, "harmonic_with_D_per_cm": 444, "normal_intensity_km_per_mol": {"r²SCAN+rVV10": 0.4, "rev-vdW-DF2": 0.3, "PBEsol": 0.9}, "in_plane_intensity_km_per_mol": {"PBEsol": 59}}, {"assignment": "wag of AsH₂ on Ge", "at": "As159", "modes": 1, "harmonic_per_cm": {"r²SCAN+rVV10": 591, "rev-vdW-DF2": 567, "PBEsol": 561}, "harmonic_with_D_per_cm": 426, "normal_intensity_km_per_mol": {"r²SCAN+rVV10": 6.2, "rev-vdW-DF2": 6.4, "PBEsol": 5.5}, "in_plane_intensity_km_per_mol": {"PBEsol": 82}}, {"assignment": "bend of GeH on Ge and two Si", "at": "Ge12", "modes": 2, "harmonic_per_cm": {"r²SCAN+rVV10": 568, "rev-vdW-DF2": 537, "PBEsol": 539}, "range_per_cm": [555, 574], "harmonic_with_D_per_cm": 405, "normal_intensity_km_per_mol": {"r²SCAN+rVV10": 0.3, "rev-vdW-DF2": 0.3, "PBEsol": 0.2}, "in_plane_intensity_km_per_mol": {"PBEsol": 600}}], "agreement": "rev-vdW-DF2's wavenumbers lie a mean 4.2% below r²SCAN+rVV10's, and it agrees on the order of 5 of 5 pairs of bands 20 to 200 cm⁻¹ apart. PBEsol's wavenumbers lie a mean 4.0% below r²SCAN+rVV10's, and it agrees on the order of 5 of 5 pairs of bands 20 to 200 cm⁻¹ apart.", "positions_Å": "Ge11 8.36 7.69 13.77; Ge12 10.85 7.69 13.76; As159 7.52 7.56 16.06; H160 11.40 7.69 15.20; H161 6.11 7.94 15.62; H162 7.86 9.02 16.32"}, "difference_spectrum": {"about": "r²SCAN+rVV10's harmonic spectrum of the moving groups alone, after the step less before, for a field along the normal, with Gaussian lines 20 cm⁻¹ wide at half height. These are its largest peaks above 1040 cm⁻¹ that come from the bands given, each as the km/mol of one line of the same height. A band that only shifts makes a loss beside a gain, though one of the two can be too low or too weak to be listed. Gases aren't included. Nor are any groups that were held, whose intensities can change by as much or more, as an adsorbate screens or turns them.", "peaks": [{"per_cm": 2166, "gain": 5.0, "mostly": "antisymmetric As–H stretch of AsH₂ on Ge"}, {"per_cm": 2062, "gain": 22, "mostly": "Ge–H stretch of GeH on Ge and two Si"}]}, "notes": ["No bands were calculated before the step, where the reacting site has only bare atoms."], "run_times": ["r²SCAN+rVV10 relaxation in VASP, after a rough warm-up in PBEsol (162 atoms): 1,384 s on 32 vCPUs (AMD EPYC).", "r²SCAN+rVV10 force constants and dipole derivatives by finite differences in VASP, after a rough warm-up in PBEsol, 2 runs (162 atoms): 8,138 to 10,860 s each on 32 vCPUs (AMD EPYC).", "r²SCAN+rVV10 forces in two fields along the normal in VASP, after a rough warm-up in PBEsol (162 atoms): 1,348 s on 32 vCPUs (AMD EPYC).", "rev-vdW-DF2 relaxation in VASP, after a rough warm-up in PBEsol (162 atoms): 1,543 s on 16 vCPUs (AMD EPYC).", "rev-vdW-DF2 force constants and dipole derivatives by finite differences in VASP, after a rough warm-up in PBEsol (162 atoms): 19,609 s on 16 vCPUs (AMD EPYC).", "rev-vdW-DF2 forces in two fields along the normal in VASP, after a rough warm-up in PBEsol (162 atoms): 1,727 s on 16 vCPUs (AMD EPYC).", "PBEsol relaxation in VASP, after a rough warm-up in PBEsol (162 atoms): 1,451 s on 16 vCPUs (AMD EPYC).", "PBEsol force constants and dipole derivatives by finite differences in VASP, after a rough warm-up in PBEsol (162 atoms): 7,282 s on 16 vCPUs (Intel Xeon).", "PBEsol Born charges by perturbation theory in VASP, after a rough warm-up in PBEsol (162 atoms): 4,674 s on 16 vCPUs (Intel Xeon).", "PBEsol forces in two fields along the normal in VASP, after a rough warm-up in PBEsol (162 atoms): 990 s on 16 vCPUs (AMD EPYC)."]}